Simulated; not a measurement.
{"formula": "BaCaAuSb", "space_group": "F-43m", "property": "spin–orbit splittings at the band edges", "method": {"name": "r²SCAN with spin–orbit coupling", "program": "dft", "known_error": "In our tests on 11 semiconductors with no atom heavier than tellurium, r²SCAN's split-off energies were typically 5% under the measured ones (in Carrier and Wei, arXiv:cond-mat/0403409), while its gaps are usually too narrow, and its spin splittings have had only one test against measurement (Sakano et al., arXiv:1205.3005)."}, "notes": ["The bands, and so the gap, were made self-consistent with spin–orbit coupling, with no atom moved.", "Coordinates of k are in the reciprocal axes of the conventional cell.", "The remaining notes are on the crystal's structure and ground state.", "Without spin–orbit coupling, a narrow gap in r²SCAN+rVV10 of a compound of Sb, Te, Hg or Tl can be too wide as well as too narrow."], "structure": {"cell": {"a": 7.86}, "sites": [["Ba", "4a", 0, 0, 0], ["Ca", "4b", 0.5, 0.5, 0.5], ["Au", "4c", 0.25, 0.25, 0.25], ["Sb", "4d", 0.75, 0.75, 0.75]], "relaxed_in": "r²SCAN+rVV10", "starting_structure": "a calculated one from the Alexandria database"}, "values": {"r²SCAN_gap_without_the_coupling_eV": 0.76, "r²SCAN_gap_with_the_coupling_eV": 0.71, "valence_top_at": "near k = (0.51, 0.49, 0.49)", "conduction_bottom_at": "near k = (0.4, 0.01, 0)", "valence_spin_splitting_meV": 19, "valence_spin_splitting_coefficient_α_eV_Å": 0.72, "conduction_spin_splitting_meV": 2}, "ground_state": {"method": "r²SCAN+rVV10", "program": "dft", "energy_above_hull_meV_per_atom": 87, "magnetic_order": "none"}, "notes_on_the_results": {"notes": ["Without the coupling, neither edge is a threefold level that lies clear of the other bands, so no split-off energy is given.", "Spins at the valence edge: the band's two branches lie 19 meV apart. The edge lies 0.014 Å⁻¹ from L, where time reversal makes them meet, and 5.0 meV higher than the band there. Near L they part by 2αk, with a linear coefficient α of 0.72 eV Å across [1 1 1] and next to nothing along it. The spins circle round the point at right angles to k, in Rashba's pattern. Their component along any one axis makes up at most 50% of their squared length, with each direction of k weighted by its splitting squared. The points that are equivalent to it, or nearly, have other axes, and over them all the share is 33%. Rashba's pattern makes up 100% of the spins' squared length, with the same weights.", "Spins at the conduction edge: the band's two branches lie 2.2 meV apart. The edge is a valley away from the k-points at which time reversal makes them meet, so it has no linear coefficient. Of such points the band comes nearest to the edge at L, 156 meV higher, near which its branches part by 2αk, with α of 1.47 eV Å across [1 1 1] and next to nothing along it."]}, "run_times": {"this_property": ["r²SCAN single point, 2 runs (4 atoms): 6 s (4×4×4 k-mesh) and 6 s (7×7×7 k-mesh) on 4 vCPUs (AMD EPYC).", "r²SCAN single point with band energies, 5 runs (4 atoms, 6×6×6 k-mesh): from 6 s (bands at 14 k-points) to 9 s (bands at 47 k-points) on 4 vCPUs (AMD EPYC), summing to 39 s.", "r²SCAN+SOC single point with band energies (4 atoms, 5×5×5 k-mesh, with a search for the band edges over many further k-points): 12 s on 16 vCPUs (AMD EPYC).", "Together these used 6.6 vCPU-minutes."]}}